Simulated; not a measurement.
{"formula": "Rh3Te2", "space_group": "Cmcm", "property": "Raman spectrum", "method": {"name": "harmonic modes at Γ, from force constants by perturbation theory in r²SCAN", "program": "The DFT code, with our own scripts for the modes and their symmetries", "known_error": "In our tests on 8 metals, half of 23 measured Raman lines were met within 2.1%, but three were 13 to 15% off."}, "notes": ["Only a few kinds of bond are examined in naming a mode's motion, so it may also stretch others.", "The lines' areas aren't calculated.", "The k-points can move a metal's low modes far: in our tests a denser mesh raised one by half in one metal, and made a large imaginary one real in another.", "The values leave out spin–orbit coupling.", "The remaining notes are on the crystal's structure and ground state.", "A real form can lie above another if it is made at high pressure or temperature. DFT can also misrank two forms, as r²SCAN puts rutile above anatase, and hcp Co above bcc."], "caution": "Some of these results are doubtful; see the notes after them.", "structure": {"cell": {"a": 3.705, "b": 12.541, "c": 7.763}, "sites": [["Rh", "4c", 0, 0.4635, 0.25], ["Rh", "8f", 0, 0.3391, 0.5599], ["Te", "4a", 0, 0, 0], ["Te", "4c", 0, 0.2535, 0.25]], "relaxed_in": "r²SCAN", "starting_structure": "a measured one from the Crystallography Open Database"}, "values": {"lines_allowed_by_symmetry": 12, "strongest_line_cm-1": null, "strongest_line_percent_of_area": null, "strongest_line_efficiency_1e-9_per_cm_per_sr": null, "total_efficiency_1e-9_per_cm_per_sr": null, "lines": [{"frequency_cm-1": 76, "symmetry": "B1g", "kinetic_energy_and_motion": "Rh 53%, Te 47%"}, {"frequency_cm-1": 108, "symmetry": "B1g", "kinetic_energy_and_motion": "Rh 99%"}, {"frequency_cm-1": 108, "symmetry": "B3g", "kinetic_energy_and_motion": "Rh 100%"}, {"frequency_cm-1": 115, "symmetry": "Ag", "kinetic_energy_and_motion": "Rh 66%, Te 34%"}, {"frequency_cm-1": 126, "symmetry": "B2g", "kinetic_energy_and_motion": "Rh 100%"}, {"frequency_cm-1": 137, "symmetry": "Ag", "kinetic_energy_and_motion": "Rh 70%, Te 30%"}, {"frequency_cm-1": 148, "symmetry": "B3g", "kinetic_energy_and_motion": "Rh 80%, Te 20%"}, {"frequency_cm-1": 159, "symmetry": "Ag", "kinetic_energy_and_motion": "Rh 92%"}, {"frequency_cm-1": 167, "symmetry": "B3g", "kinetic_energy_and_motion": "Rh 100%"}, {"frequency_cm-1": 180, "symmetry": "B1g", "kinetic_energy_and_motion": "Te 52%, Rh 48%; stretches Rh–Te"}, {"frequency_cm-1": 199, "symmetry": "B3g", "kinetic_energy_and_motion": "Te 79%, Rh 21%; stretches Rh–Te"}, {"frequency_cm-1": 213, "symmetry": "Ag", "kinetic_energy_and_motion": "Rh 72%, Te 28%; stretches Rh–Te"}], "optical_modes_by_where_symmetry_allows_them": {"Raman": "4Ag + 3B1g + B2g + 4B3g", "infrared": "5B1u + 5B2u + 3B3u", "neither Raman nor infrared": "2Au"}}, "ground_state": {"method": "r²SCAN", "program": "dft", "energy_above_hull_meV_per_atom": 36, "magnetic_order": "none"}, "notes_on_the_results": {"notes": ["In r²SCAN the crystal has no gap, so any laser would be in resonance.", "A separate calculation of its harmonic spectrum, by frozen waves, found no imaginary mode at its own wavevectors.", "The remaining notes are on the crystal's structure and ground state.", "Another structure of this formula, one from Alexandria in space group P2_1/m, lies 26 meV per atom below the crystal."]}, "run_times": {"this_property": ["r²SCAN DFPT Γ-point phonons with their ground state (10 atoms, 540 k-points): 44 min on 16 vCPUs (Intel Xeon)."]}}